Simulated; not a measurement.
{"title": "Selective deposition: binding and first reactions of SiH₂(NEt₂)₂ [bis(diethylamino)silane] on amorphous Si₃N₄ with 4.3 NH₂ and 4.3 NH per nm²", "notation": "A star marks what is bound to the surface. NEt₂ is diethylamido.", "series": [{"series": "Selective deposition: SiH₂(NEt₂)₂ [bis(diethylamino)silane] on each surface", "what_changes": "the surface"}, {"series": "Selective deposition: each precursor on amorphous Si₃N₄ with 4.3 NH₂ and 4.3 NH per nm²", "what_changes": "the precursor"}], "method": {"slab": "The slab was cut from a glass that learned NEP potentials quenched from the melt, and that r²SCAN+rVV10 relaxed to zero stress. Its lower part is held, and the cut bonds there are capped with H. The learned PET-MAD-S 1.6 annealed both the glass and the slab's top, and r²SCAN+rVV10 then chose among several forms. The cell holds 2 copies of that patch, and the counts and areas in its description are for one. For this record DFT relaxed all but the 78 held atoms of the slab's 210 (Si₆₂N₉₂H₅₆), in a periodic cell of 14.85 by 15.68 Å at 91° (2.33 nm²) that is 32.5 Å high.", "dft": "Plane-wave PAW DFT, with a cutoff of 510 eV (around which the plane waves fade out), the Γ point alone, Gaussian smearing of 0.01 eV and a dipole correction. Each gas is one molecule in a box, at the same cutoff. Structures were converged on r²SCAN+rVV10's own forces, to 0.03 eV/Å unless a doubt says otherwise, by our optimiser, in which a learned potential only chooses the next point. Each energy is then a single point with a search for lower electronic states, magnetic ones included. The values in HSE06-D3(BJ), optB88-vdW, rev-vdW-DF2 and ωB97M-V are such single points on r²SCAN+rVV10's structures, and not those methods' own minima or saddles.", "search_for_poses": "Poses of the whole molecule were proposed by the learned potential PET-MAD-S 1.6.0 and another learned potential, from 240 starts and by brief heating. DFT relaxed 7 of the lowest. The bound state is the lowest that stayed whole, of those and of the reactions' own starts, and a lower one may exist.", "search_for_reactions": "The sorts of reaction were chosen by rule, from the molecule's groups and the face's sites. Each was searched with the potential PET-MAD (PET-MAD-S 1.6, learned from r²SCAN without spin), with D3(BJ) added, from many docked starts at a few sites of each kind and from the lowest poses, by climbing from half-made bonds and by driving them. A second search with a learned potential proposed further paths. DFT followed the likeliest paths of the likeliest sorts, going by their tops and by how firmly their products are held. A product is its own path's, and a lower one may lie at another site. A saddle has a negative curvature in DFT, and was followed down on both sides. No barrier was searched for between the gas, the bound state and a path's own start. A lower path, or another reaction altogether, may exist.", "warnings": "The optimiser's points go through the program's interface for dynamics, which can warn of a trajectory's energy whenever the search jumps to an unrelated structure. A real change of electronic state at a given structure shows against its single point, and is then listed as a doubt.", "states": "All of these are r²SCAN+rVV10's, unless a key names another method. An atom's number is its place in the cell, and a bonded neighbour is any atom within about 1.3 times the sum of the covalent radii, which at a saddle can be a mere contact. Energies count from the surface before the step, with any arriving gas far away. An imaginary wavenumber is from DFT's curvature along a direction that the optimiser's model gave, so its size is a lower limit. A slab's gap and edges are those of the whole thin slab at its k-points, surface states and underside included, so they aren't the material's own. Where a molecule has no bound empty level, its LUMO is a state of its box. The dipole is the whole cell's, and is positive where its positive end is on top. Lists of vibrations hold the other atoms still, and so can give a smaller imaginary one. Positions are those of the molecule and the atoms that hold it, with the vacuum along +z."}, "known_errors": ["This method's transition states missed our check against measurements: r²SCAN+rVV10 put 18 of 19, mostly of small molecules on silicon and metals, lower against the gas than experiments do, and was off by 0.38 eV on average (76% of their mean size, or 3.7 decades in a rate at 250 °C), and rev-vdW-DF2 by 0.30 eV (59%). A second check judged r²SCAN+rVV10's mean errors by pass marks that we fixed beforehand. Its measurements are mostly of small molecules, and its desorptions mostly of weakly bound ones, near 200 K. The 55 free-energy barriers to desorption from metals were 22% off, mostly too high, which passes, but is no better than guessing one value for all (rev-vdW-DF2 was 30% off, mostly too low, and misses). Without Au and Ag r²SCAN+rVV10's error is 32%, which would miss. The 31 on bare oxides and graphite were 18% off, which passes (rev-vdW-DF2 was 29% off, and misses). The 20 prefactors of desorption were 1.5 decades off, mostly too high, which only just passes, but is no better than guessing one value for all. The 16 free-energy barriers to a first reaction on metals were 26% off, mostly too low, which misses (rev-vdW-DF2 was 26% off, mostly too low, and misses). The 14 free-energy barriers to a layer's decomposition on metals were 51% off, mostly too high, which misses, and is no better than guessing one value for all (rev-vdW-DF2 was 50% off, and misses). The worst was four times too high, in a perfect layer that left its fragments no free site, and 3 more layers gave no value. The 10 chances that a precursor reacts at a collision were 4.2 decades off, too high in 8, which misses, and is no better than guessing one value for all (rev-vdW-DF2 was 4.0 decades off, too high in 8, and misses). About half of those references are our estimates from the dose that saturates a face, whereas the calculation is for its best site. The 12 chances that H₂ or CH₄ reacts at a collision with a metal were 1.6 decades off, too high in 12, which passes (rev-vdW-DF2 was 1.0 decades off, too high in 10, and passes). The 43 full layers' densities were 27% off, which misses. On metals the outcome was right for 42 of 43 molecules that react on heating, and 18 of 27 that leave whole, which misses. Another 5 of its slowest cases hadn't ended. No rate was checked for a precursor of Mo, Ru or Hf, on a native oxide, or for any precursor on a layer.", "In r²SCAN+rVV10, 39 bound states moved by 0.02 eV on average (1% of the binding), and by 0.2 eV at most. The tops of 34 fastest reactions moved by 0.11 eV (11% of the barrier): four were lower by 0.1 to 0.5 eV, and three were higher, the worst by 0.8 and 1.2 eV. Once a slower reaction's top fell by 0.5 eV, which made it the fastest. Both searches share their potentials and their rules for sites, so they can miss the same path.", "Outside the rates, energies are electronic ones, extrapolated to no smearing, with no zero-point, thermal or entropy terms and no spin–orbit coupling. They hold for this slab and coverage, and the slab's size wasn't varied for this case.", "The face is one ideal slab, without steps, defects or impurities other than any that its description names, and it carries one such molecule in each cell.", "These are calculated steps on ideal slabs, and no forecast of whether or where a film grows, even where the methods agree. A rule that we built on such steps called 22 of 50 published cases of selective deposition rightly (44%), where always saying “no selectivity” gets 25.", "The Si₃N₄ slab isn't in its lowest form. The values here count from the slab as it was prepared, unless they say otherwise."], "doubts": ["This is one patch of 1.2 nm² of one glass, whose sites differ from each other and from other patches'. Its top has tetrahedra that share an edge, which may be unusually reactive."], "binding": {"value": {"quantity": "adsorption energy, which is negative where it binds. With its sign turned it's the barrier to desorption, if none lies in the way of adsorption", "eV": {"r²SCAN+rVV10": -0.91, "HSE06-D3(BJ)": -1.01, "optB88-vdW": -1.12, "rev-vdW-DF2": -0.81, "ωB97M-V": -1.02}, "agreement": "The slab's 5 methods with dispersion agree on the sign, and span 0.31 eV, or 34% of r²SCAN+rVV10's value."}, "relaxed_poses_above_the_lowest_in_r²SCAN+rVV10_eV": "0.00, 0.00, 0.01, 0.12, 0.13, 0.13, 0.14. These are the relaxations' own energies, before any search for a lower magnetic state.", "held_by": "1 hydrogen bond between its N and the face's H", "shortest_distances_Å": {"its N to the face's H": 2.17}, "states": {"the surface alone": {"bonded_neighbours_Å": {"H204": "N200 1.01"}, "bader_charges_e": {"H204": 0.38}, "gap_eV": {"r²SCAN+rVV10": 3.77, "HSE06-D3(BJ)": 4.4}, "band_edges_from_the_vacuum_eV": {"r²SCAN+rVV10": {"highest_filled": -4.53, "lowest_empty": -0.76}, "HSE06-D3(BJ)": {"highest_filled": -5.15, "lowest_empty": -0.75}}, "dipole_e_Å": 0.96}, "the free molecule": {"bonded_neighbours_Å": {"Si211": "H212 1.49, H213 1.49, N216 1.71, N231 1.71", "N231": "C230 1.45, C232 1.46, Si211 1.71", "C232": "H239 1.10, H240 1.10, N231 1.46, C233 1.53"}, "bader_charges_e": {"Si211": 3.02, "N231": -1.55, "C232": 0.41}, "homo_lumo_gap_eV": {"r²SCAN+rVV10": 4.79, "HSE06-D3(BJ)": 5.14}}, "the bound molecule": {"bonded_neighbours_Å": {"H204": "N200 1.02", "Si211": "H212 1.49, H213 1.49, N216 1.71, N231 1.73", "N231": "C230 1.46, C232 1.46, Si211 1.73", "C232": "H239 1.09, H240 1.10, N231 1.46, C233 1.52"}, "bader_charges_e": {"H204": 0.41, "Si211": 3.01, "N231": -1.54, "C232": 0.4, "sum over the atoms from the gas": 0.0}, "gap_eV": {"r²SCAN+rVV10": 3.77, "HSE06-D3(BJ)": 4.41}, "dipole_e_Å": 0.87}}, "vibrations": {"method": "r²SCAN+rVV10, harmonic, with imaginary wavenumbers written as negative", "moving_atoms": "C8H23N2Si", "zero_point_energy_less_the_reactants_eV": 0.04, "wavenumbers_per_cm": [3356, 3098, 3094, 3092, 3090, 3086, 3085, 3083, 3080, 3043, 3038, 3030, 3028, 3019, 3011, 3007, 3003, 2978, 2976, 2968, 2968, 2200, 2189, 1507, 1499, 1495, 1492, 1491, 1488, 1484, 1482, 1476, 1474, 1467, 1464, 1401, 1397, 1392, 1390, 1386, 1383, 1381, 1375, 1367, 1359, 1324, 1318, 1232, 1227, 1189, 1184, 1178, 1124, 1111, 1091, 1089, 1073, 1069, 1044, 1034, 947, 929, 926, 921, 918, 880, 845, 798, 793, 787, 779, 680, 646, 626, 620, 493, 480, 411, 371, 342, 326, 319, 304, 281, 259, 245, 222, 203, 175, 152, 107, 95, 86, 85, 78, 74, 60, 58, 52, 34, 31, -9]}, "positions_Å": "N200 6.72 2.39 13.96; H204 7.00 2.74 14.88; Si211 7.50 1.53 17.48; H212 6.96 1.69 18.85; H213 8.85 0.91 17.38; C214 7.16 -1.90 16.25; C215 6.89 -0.51 15.69; N216 6.43 0.44 16.71; C217 5.01 0.35 17.03; C218 4.10 0.97 15.97; H219 8.01 -1.88 16.94; H220 6.29 -2.29 16.78; H221 7.37 -2.60 15.43; H222 7.80 -0.12 15.23; H223 6.14 -0.59 14.89; H224 4.73 -0.70 17.17; H225 4.85 0.85 17.99; H226 4.26 0.51 14.99; H227 4.29 2.04 15.87; H228 3.05 0.84 16.23; C229 6.12 4.95 16.20; C230 6.86 4.24 17.32; N231 7.72 3.14 16.88; C232 8.94 3.54 16.17; C233 9.95 4.28 17.04; H234 5.45 4.26 15.68; H235 6.81 5.38 15.46; H236 5.52 5.77 16.60; H237 7.44 4.97 17.89; H238 6.13 3.82 18.02; H239 9.40 2.64 15.76; H240 8.68 4.16 15.30; H241 9.56 5.22 17.42; H242 10.25 3.67 17.89; H243 10.85 4.51 16.46"}, "reactions": [{"sort": "exchange of its NEt₂ with the face's N–H", "equation": "N–H* + SiH₂(NEt₂)₂ → N–SiH₂(NEt₂)* + HNEt₂", "reacting_bonds": {"where_the_path's_search_began": "at an NH bonded to two Si, with that group's own hydrogen", "bonds_to_form": ["H179–N231", "Si211–N143"], "bonds_to_break": ["N143–H179"], "bonds_free_to_break_or_stay": ["Si211–N231"]}, "outcome": "One saddle was found on the path.", "values": [{"quantity": "barrier, from the bound molecule to the highest saddle", "eV": {"r²SCAN+rVV10": 1.36, "HSE06-D3(BJ)": 1.34, "optB88-vdW": 1.44, "rev-vdW-DF2": 1.3, "ωB97M-V": 1.55}, "agreement": "The slab's 5 methods with dispersion span 0.25 eV, or 18% of r²SCAN+rVV10's value."}, {"quantity": "energy of the highest saddle, from the reactants apart", "eV": {"r²SCAN+rVV10": 0.45, "HSE06-D3(BJ)": 0.33, "optB88-vdW": 0.32, "rev-vdW-DF2": 0.5, "ωB97M-V": 0.53}, "agreement": "The slab's 5 methods with dispersion agree on the sign, and span 0.21 eV, or 47% of r²SCAN+rVV10's value."}, {"quantity": "reaction energy with all the products on the surface, from the reactants apart", "eV": {"r²SCAN+rVV10": -0.89, "HSE06-D3(BJ)": -1.08, "optB88-vdW": -1.06, "rev-vdW-DF2": -0.81, "ωB97M-V": -0.97}, "agreement": "The slab's 5 methods with dispersion agree on the sign, and span 0.27 eV, or 30% of r²SCAN+rVV10's value."}, {"quantity": "reaction energy with the by-product in the gas, from the reactants apart", "eV": {"r²SCAN+rVV10": -0.56, "HSE06-D3(BJ)": -0.7, "optB88-vdW": -0.61, "rev-vdW-DF2": -0.51, "ωB97M-V": -0.61}, "agreement": "The slab's 5 methods with dispersion agree on the sign, and span 0.19 eV, or 34% of r²SCAN+rVV10's value."}, {"quantity": "desorption energy of the by-product, which includes the surface's relaxation afterwards, with no barrier searched for", "eV": {"r²SCAN+rVV10": 0.33, "HSE06-D3(BJ)": 0.39, "optB88-vdW": 0.44, "rev-vdW-DF2": 0.3, "ωB97M-V": 0.36}, "agreement": "The slab's 5 methods with dispersion agree on the sign, and span 0.14 eV, or 42% of r²SCAN+rVV10's value."}], "states": [{"state": "the path's start", "is": "a minimum", "energy_eV": -0.65, "lengths_Å": {"H179–N231": 2.82, "Si211–N143": 3.75, "N143–H179": 1.01, "Si211–N231": 1.71}, "bonded_neighbours_Å": {"N143": "H179 1.01, Si137 1.74, Si118 1.75", "H179": "N143 1.01", "Si211": "H212 1.48, H213 1.49, N231 1.71, N216 1.73", "N231": "C232 1.46, C230 1.46, Si211 1.71"}, "bader_charges_e": {"N143": -1.97, "H179": 0.38, "Si211": 3.01, "N231": -1.55, "sum over the atoms from the gas": -0.01}, "gap_eV": {"r²SCAN+rVV10": 3.77, "HSE06-D3(BJ)": 4.39}, "dipole_e_Å": 1.09}, {"state": "the saddle", "is": "a saddle", "energy_eV": 0.45, "lengths_Å": {"H179–N231": 1.34, "Si211–N143": 1.91, "N143–H179": 1.31, "Si211–N231": 1.91}, "angles_deg": {"N143–H179–N231": 140, "Si211–N231–H179": 69, "H179–N143–Si211": 70, "N231–Si211–N143": 81}, "imaginary_wavenumber_per_cm": 1369, "bonded_neighbours_Å": {"N143": "H179 1.31, Si137 1.78, Si118 1.79, Si211 1.91", "H179": "N143 1.31, N231 1.34, Si211 1.90", "Si211": "H213 1.51, H212 1.52, H179 1.90, N216 1.77, N231 1.91, N143 1.91", "N231": "H179 1.34, C230 1.47, C232 1.48, Si211 1.91"}, "bader_charges_e": {"N143": -2.21, "H179": 0.47, "Si211": 3.0, "N231": -1.37}, "gap_eV": {"r²SCAN+rVV10": 3.8, "HSE06-D3(BJ)": 4.44}, "dipole_e_Å": 0.85}, {"state": "the path's end", "is": "a minimum", "energy_eV": -0.89, "lengths_Å": {"H179–N231": 1.02, "Si211–N143": 1.7, "N143–H179": 4.52, "Si211–N231": 3.81}, "bonded_neighbours_Å": {"N143": "Si211 1.70, Si137 1.75, Si118 1.76", "H179": "N231 1.02", "Si211": "H213 1.48, H212 1.50, N143 1.70, N216 1.73", "N231": "H179 1.02, C232 1.45, C230 1.45"}, "bader_charges_e": {"N143": -2.4, "H179": 0.38, "Si211": 3.03, "N231": -1.07}, "gap_eV": {"r²SCAN+rVV10": 3.8, "HSE06-D3(BJ)": 4.46}, "dipole_e_Å": 0.79}, {"state": "the surface after the step", "is": "a minimum", "lengths_Å": {"Si211–N143": 1.7}, "bonded_neighbours_Å": {"N143": "Si211 1.70, Si137 1.75, Si118 1.76", "Si211": "H213 1.49, H212 1.50, N143 1.70, N216 1.73"}, "bader_charges_e": {"N143": -2.4, "Si211": 3.03}, "gap_eV": {"r²SCAN+rVV10": 3.81, "HSE06-D3(BJ)": 4.46}, "band_edges_from_the_vacuum_eV": {"r²SCAN+rVV10": {"highest_filled": -4.6, "lowest_empty": -0.79}, "HSE06-D3(BJ)": {"highest_filled": -5.22, "lowest_empty": -0.76}}, "dipole_e_Å": 0.88}, {"state": "the leaving gas", "is": "a molecule of C₄H₁₁N", "lengths_Å": {"H179–N231": 1.02}, "bonded_neighbours_Å": {"H179": "N231 1.02", "N231": "H179 1.02, C230 1.45, C232 1.45"}, "bader_charges_e": {"H179": 0.33, "N231": -1.04}, "homo_lumo_gap_eV": {"r²SCAN+rVV10": 5.15, "HSE06-D3(BJ)": 5.59}}], "vibrations_at_its_top": {"method": "r²SCAN+rVV10, harmonic, with imaginary wavenumbers written as negative", "moving_atoms": "C8H23N3Si", "zero_point_energy_less_the_reactants_eV": -0.03, "wavenumbers_per_cm": [3111, 3098, 3097, 3095, 3091, 3086, 3085, 3082, 3040, 3037, 3033, 3018, 3016, 3014, 3013, 3009, 2995, 2976, 2975, 2914, 2050, 1978, 1744, 1506, 1501, 1497, 1492, 1487, 1485, 1482, 1480, 1479, 1471, 1468, 1466, 1461, 1394, 1391, 1388, 1386, 1384, 1379, 1369, 1362, 1361, 1335, 1322, 1313, 1224, 1213, 1203, 1171, 1170, 1118, 1110, 1106, 1102, 1095, 1083, 1068, 1034, 1027, 938, 923, 918, 904, 903, 845, 820, 790, 789, 781, 777, 653, 602, 574, 536, 490, 469, 443, 403, 374, 369, 339, 307, 294, 263, 245, 224, 217, 201, 169, 167, 127, 113, 104, 100, 91, 85, 75, 55, 44, 28, 23, -1363]}, "positions_Å": {"the saddle": "Si118 8.51 5.78 12.40; Si137 9.47 7.96 12.83; N143 9.04 6.60 13.90; H179 9.88 6.01 14.71; Si211 8.29 6.46 15.64; H212 7.73 5.11 15.23; H213 8.81 7.83 16.03; C214 5.24 5.19 17.80; C215 5.63 5.93 16.52; N216 6.83 6.75 16.60; C217 6.77 7.83 17.58; C218 7.40 7.48 18.93; H219 6.06 4.55 18.15; H220 4.97 5.87 18.60; H221 4.37 4.55 17.60; H222 5.80 5.20 15.73; H223 4.78 6.55 16.21; H224 7.30 8.70 17.19; H225 5.72 8.13 17.73; H226 8.46 7.26 18.78; H227 6.94 6.61 19.39; H228 7.32 8.32 19.62; C229 9.43 3.95 17.72; C230 10.00 4.24 16.34; N231 9.98 5.67 16.00; C232 10.99 6.46 16.73; C233 11.65 7.53 15.86; H234 8.39 4.30 17.78; H235 9.99 4.47 18.50; H236 9.45 2.88 17.94; H237 11.03 3.87 16.28; H238 9.43 3.71 15.58; H239 10.54 6.93 17.61; H240 11.76 5.78 17.09; H241 12.12 7.08 14.99; H242 10.92 8.27 15.53; H243 12.41 8.05 16.44", "the surface after the step": "Si118 8.52 5.79 12.40; Si137 9.47 7.96 12.81; N143 9.04 6.63 13.86; Si211 9.06 6.35 15.54; H212 9.29 4.88 15.73; H213 10.13 7.12 16.22; C214 5.93 4.97 16.82; C215 6.37 6.15 15.94; N216 7.59 6.82 16.33; C217 7.58 7.57 17.58; C218 8.07 6.80 18.81; H219 6.75 4.26 16.94; H220 5.63 5.31 17.81; H221 5.08 4.45 16.37; H222 6.51 5.80 14.91; H223 5.54 6.88 15.90; H224 8.20 8.46 17.46; H225 6.55 7.92 17.75; H226 9.11 6.50 18.68; H227 7.47 5.91 18.99; H228 8.01 7.44 19.70"}}, {"sort": "exchange of its H with the face's N–H", "equation": "N–H* + SiH₂(NEt₂)₂ → N–SiH(NEt₂)₂* + H₂", "reacting_bonds": {"where_the_path's_search_began": "at an NH bonded to two Si, with that group's own hydrogen", "bonds_to_form": ["H179–H213", "Si211–N143"], "bonds_to_break": ["N143–H179", "Si211–H213"]}, "outcome": "One saddle was found on the path. The product has a lower form, which a learned potential found and DFT relaxed, and the way to it wasn't calculated.", "values": [{"quantity": "barrier, from the bound molecule to the highest saddle", "eV": {"r²SCAN+rVV10": 1.48, "HSE06-D3(BJ)": 1.39, "optB88-vdW": 1.59, "rev-vdW-DF2": 1.46, "ωB97M-V": 1.65}, "agreement": "The slab's 5 methods with dispersion span 0.26 eV, or 18% of r²SCAN+rVV10's value."}, {"quantity": "energy of the highest saddle, from the reactants apart", "eV": {"r²SCAN+rVV10": 0.57, "HSE06-D3(BJ)": 0.38, "optB88-vdW": 0.47, "rev-vdW-DF2": 0.66, "ωB97M-V": 0.64}, "agreement": "The slab's 5 methods with dispersion agree on the sign, and span 0.28 eV, or 49% of r²SCAN+rVV10's value."}, {"quantity": "reaction energy with all the products on the surface, from the reactants apart", "eV": {"r²SCAN+rVV10": -0.95, "HSE06-D3(BJ)": -1.04, "optB88-vdW": -1.11, "rev-vdW-DF2": -0.8, "ωB97M-V": -1.07}, "agreement": "The slab's 5 methods with dispersion agree on the sign, and span 0.31 eV, or 33% of r²SCAN+rVV10's value."}, {"quantity": "reaction energy with the by-product in the gas, from the reactants apart", "eV": {"r²SCAN+rVV10": -0.86, "HSE06-D3(BJ)": -0.93, "optB88-vdW": -0.99, "rev-vdW-DF2": -0.72, "ωB97M-V": -0.95}, "agreement": "The slab's 5 methods with dispersion agree on the sign, and span 0.27 eV, or 31% of r²SCAN+rVV10's value."}, {"quantity": "the same, with the product in its settled form", "eV": {"r²SCAN+rVV10": -1.39, "HSE06-D3(BJ)": -1.49, "optB88-vdW": -1.53, "rev-vdW-DF2": -1.25, "ωB97M-V": -1.5}, "agreement": "The slab's 5 methods with dispersion agree on the sign, and span 0.28 eV, or 20% of r²SCAN+rVV10's value."}, {"quantity": "desorption energy of the by-product, which includes the surface's relaxation afterwards, with no barrier searched for", "eV": {"r²SCAN+rVV10": 0.09, "HSE06-D3(BJ)": 0.11, "optB88-vdW": 0.12, "rev-vdW-DF2": 0.09, "ωB97M-V": 0.12}, "agreement": "The slab's 5 methods with dispersion agree on the sign, and span 0.03 eV, about a value near zero."}], "states": [{"state": "the saddle", "is": "a saddle", "energy_eV": 0.57, "lengths_Å": {"H179–H213": 1.08, "Si211–N143": 1.84, "N143–H179": 1.27, "Si211–H213": 1.8}, "angles_deg": {"N143–H179–H213": 142, "Si211–H213–H179": 74, "H179–N143–Si211": 69, "H213–Si211–N143": 75}, "imaginary_wavenumber_per_cm": 1231, "bonded_neighbours_Å": {"N143": "H179 1.27, Si118 1.79, Si137 1.79, Si211 1.84", "H179": "N143 1.27, Si211 1.82", "Si211": "H212 1.49, H213 1.80, H179 1.82, N231 1.73, N216 1.75, N143 1.84", "H213": "Si211 1.80"}, "bader_charges_e": {"N143": -2.2, "H179": 0.35, "Si211": 3.1, "H213": -0.53}, "gap_eV": {"r²SCAN+rVV10": 3.68, "HSE06-D3(BJ)": 4.35}, "dipole_e_Å": 0.65}, {"state": "the path's end", "is": "a minimum", "energy_eV": -0.95, "lengths_Å": {"H179–H213": 0.75, "Si211–N143": 1.72, "N143–H179": 3.45, "Si211–H213": 4.05}, "bonded_neighbours_Å": {"N143": "Si211 1.72, Si137 1.76, Si118 1.78", "H179": "H213 0.75", "Si211": "H212 1.48, N143 1.72, N231 1.72, N216 1.75", "H213": "H179 0.75"}, "bader_charges_e": {"N143": -2.38, "H179": 0.02, "Si211": 3.12, "H213": -0.02}, "gap_eV": {"r²SCAN+rVV10": 3.8, "HSE06-D3(BJ)": 4.41}, "dipole_e_Å": 0.95}, {"state": "the surface after the step", "is": "a minimum", "lengths_Å": {"Si211–N143": 1.72}, "bonded_neighbours_Å": {"N143": "Si211 1.72, Si137 1.76, Si118 1.78", "Si211": "H212 1.48, N143 1.72, N231 1.72, N216 1.75"}, "bader_charges_e": {"N143": -2.38, "Si211": 3.12}, "gap_eV": {"r²SCAN+rVV10": 3.73, "HSE06-D3(BJ)": 4.35}, "band_edges_from_the_vacuum_eV": {"r²SCAN+rVV10": {"highest_filled": -4.52, "lowest_empty": -0.79}, "HSE06-D3(BJ)": {"highest_filled": -5.14, "lowest_empty": -0.79}}, "dipole_e_Å": 0.97}, {"state": "the settled product", "bonded_neighbours_Å": {"N143": "Si211 1.71, Si137 1.75, Si118 1.77", "Si211": "H212 1.49, N143 1.71, N231 1.72, N216 1.73"}, "bader_charges_e": {"N143": -2.39, "Si211": 3.12}, "gap_eV": {"r²SCAN+rVV10": 3.81, "HSE06-D3(BJ)": 4.44}, "dipole_e_Å": 0.88}]}], "rates": {"about": "Rates are by transition-state theory, from each named method's energies on r²SCAN+rVV10's structures, with a value for each temperature. The spread is the range of the methods' logarithms. rev-vdW-DF2 and optB88-vdW are close kin, so their agreement shows little. Gases are ideal, with their translation, rigid rotation, symmetry number and spin. Calculated vibrations are r²SCAN+rVV10's harmonic ones, of the whole molecule and of the surface's light atoms that it engages. A small imaginary one counts as real, and any under 50 cm⁻¹ is raised to that. Estimated vibrations come from a rule of ours, which turns a gas's rigid motions into soft vibrations and is fitted to calculated ones, so their prefactors are only typical ones. On 919 calculated states, most of them outside that fit, it misses the free energy's thermal part by 12% on average (about 13-fold in a rate at 280 °C), and by far more with bulky ligands, so it's shifted to match a like calculated state where there is one. Every site is taken to cover 0.2 nm², to match the calculated one, to ignore its neighbours and to trap each molecule that strikes it while it's empty. Desorption follows from that by detailed balance. “At once” marks a constant over kT/h, about 10¹³ s⁻¹, where this theory fails and no spread is given. A reaction's rate is how fast an unreacted site is converted for good, if that were its only reaction. A product can fall back until its by-product leaves, or until a further step uses it up, which is assumed to take a second. Only the time that a site spends unreacted is counted, so a rate can exceed that step's. The rate includes the wait for a molecule, so it can't exceed the collisions, and methods that all reach that limit may still differ on the barrier. Tunnelling, other conformers and a weakly bound molecule's free gliding are left out, so the spread isn't the whole error. These are single steps on an ideal face, and not rates of growth.", "celsius": [150, 250, 350, 450], "gas_pressure_Pa": 10, "log10_collisions_with_a_site_per_second": [4.3, 4.2, 4.2, 4.2], "the_whole_molecule": {"vibrations": "calculated", "entropy_of_adsorption_J_per_mol_K_at_250_C_and_1_bar": -207, "desorption": {"log10_prefactor_per_second_at_250_C": 18.9, "arrhenius_activation_energy_eV_at_250_C": {"r²SCAN+rVV10": 0.8, "rev-vdW-DF2": 0.7, "optB88-vdW": 1.01, "HSE06-D3(BJ)": 0.9, "ωB97M-V": 0.91}, "log10_rate_constant_per_second": {"r²SCAN+rVV10": [9.3, 11.2, 12.4, "at once"], "rev-vdW-DF2": [10.6, 12.2, "at once", "at once"], "optB88-vdW": [6.8, 9.1, 10.7, 11.8], "HSE06-D3(BJ)": [8.1, 10.2, 11.6, 12.5], "ωB97M-V": [8.0, 10.1, 11.5, 12.5], "spread": [3.8, 3.1, null, null]}}, "log10_share_of_sites_taken_if_it_did_not_react": {"r²SCAN+rVV10": [-5.1, -6.9, -8.2, -9.1], "rev-vdW-DF2": [-6.3, -7.9, -9.0, -9.8], "optB88-vdW": [-2.5, -4.9, -6.5, -7.6], "HSE06-D3(BJ)": [-3.8, -6.0, -7.4, -8.4], "ωB97M-V": [-3.8, -5.9, -7.3, -8.3], "spread": [3.8, 3.0, 2.5, 2.2]}}, "reactions": [{"equation": "N–H* + SiH₂(NEt₂)₂ → N–SiH₂(NEt₂)* + HNEt₂", "vibrations": "calculated", "over_its_transition_state_from_the_bound_molecule": {"log10_prefactor_per_second_at_250_C": 11.5, "arrhenius_activation_energy_eV_at_250_C": {"r²SCAN+rVV10": 1.27, "rev-vdW-DF2": 1.22, "optB88-vdW": 1.36, "HSE06-D3(BJ)": 1.25, "ωB97M-V": 1.46}, "log10_rate_constant_per_second": {"r²SCAN+rVV10": [-3.6, -0.7, 1.2, 2.6], "rev-vdW-DF2": [-3.0, -0.2, 1.7, 3.0], "optB88-vdW": [-4.6, -1.5, 0.6, 2.1], "HSE06-D3(BJ)": [-3.4, -0.6, 1.4, 2.8], "ωB97M-V": [-5.9, -2.6, -0.3, 1.3], "spread": [2.9, 2.4, 2.0, 1.7]}}, "log10_reverse_rate_constant_per_second": {"r²SCAN+rVV10": [-5.0, -2.1, -0.2, 1.2], "rev-vdW-DF2": [-4.6, -1.8, 0.1, 1.4], "optB88-vdW": [-5.4, -2.5, -0.5, 0.9], "HSE06-D3(BJ)": [-5.9, -2.9, -0.8, 0.7], "ωB97M-V": [-6.9, -3.7, -1.5, 0.1], "spread": [2.3, 1.9, 1.6, 1.3]}, "desorption_of_its_by_product": {"log10_rate_constant_per_second": {"r²SCAN+rVV10": ["at once", "at once", "at once", "at once"], "rev-vdW-DF2": ["at once", "at once", "at once", "at once"], "optB88-vdW": [12.1, 12.9, "at once", "at once"], "HSE06-D3(BJ)": [12.8, "at once", "at once", "at once"], "ωB97M-V": ["at once", "at once", "at once", "at once"]}}, "log10_chance_that_a_colliding_molecule_reacts_before_it_leaves": {"r²SCAN+rVV10": [-13.0, -11.9, -11.2, -10.6], "rev-vdW-DF2": [-13.5, -12.4, -11.6, -10.9], "optB88-vdW": [-11.4, -10.7, -10.1, -9.7], "HSE06-D3(BJ)": [-11.5, -10.8, -10.2, -9.8], "ωB97M-V": [-13.9, -12.7, -11.8, -11.2], "spread": [2.5, 2.0, 1.7, 1.5]}, "log10_rate_per_site_per_second_if_it_were_the_only_reaction": {"r²SCAN+rVV10": [-8.7, -7.7, -7.0, -6.4], "rev-vdW-DF2": [-9.3, -8.1, -7.4, -6.8], "optB88-vdW": [-7.1, -6.4, -5.9, -5.5], "HSE06-D3(BJ)": [-7.3, -6.5, -6.0, -5.6], "ωB97M-V": [-9.7, -8.5, -7.6, -7.0], "spread": [2.6, 2.1, 1.7, 1.5]}}, {"equation": "N–H* + SiH₂(NEt₂)₂ → N–SiH(NEt₂)₂* + H₂", "vibrations": "calculated and estimated", "over_its_transition_state_from_the_bound_molecule": {"log10_prefactor_per_second_at_250_C": 12.1, "log10_rate_constant_per_second": {"r²SCAN+rVV10": [-4.2, -1.1, 1.1, 2.6], "rev-vdW-DF2": [-4.0, -0.9, 1.2, 2.7], "optB88-vdW": [-5.5, -2.1, 0.2, 1.8], "HSE06-D3(BJ)": [-3.2, -0.3, 1.7, 3.2], "ωB97M-V": [-6.3, -2.8, -0.4, 1.3], "spread": [3.1, 2.5, 2.1, 1.9]}}, "log10_rate_per_site_per_second_if_it_were_the_only_reaction": {"r²SCAN+rVV10": [-9.2, -8.0, -7.1, -6.5], "rev-vdW-DF2": [-10.3, -8.9, -7.9, -7.1], "optB88-vdW": [-8.0, -7.0, -6.3, -5.8], "HSE06-D3(BJ)": [-7.0, -6.2, -5.6, -5.2], "ωB97M-V": [-10.0, -8.7, -7.7, -7.0], "spread": [3.3, 2.7, 2.3, 1.9]}}]}, "run_times": ["placing of the adsorbate's starts, by geometry alone: 8 s on 4 vCPUs (AMD EPYC).", "relaxations with a learned potential, and not DFT, 2 runs (243 atoms): 2 to 114 s each on one shared H100.", "anneals by molecular dynamics, and relaxations with a learned potential, and not DFT, 3 runs (227 to 243 atoms): 57 to 74 s each on one shared H100.", "search for poses with the learned potential PET-MAD-S 1.6.0 and D3 (243 atoms): 4,594 s on 16 vCPUs (AMD EPYC).", "r²SCAN+rVV10 relaxation, with the learned potential PET-MAD choosing the steps, 15 runs (210 to 243 atoms): 51 to 623 s each on 16 vCPUs (AMD EPYC, Intel Xeon).", "r²SCAN+rVV10 single point, with a search for lower electronic states, 15 runs (210 to 243 atoms): 93 to 489 s each on 16 vCPUs (AMD EPYC, Intel Xeon).", "r²SCAN+rVV10 relaxation of a molecule in the DFT code, with the learned potential PET-MAD choosing the steps (33 atoms): 42 s on 16 vCPUs (AMD EPYC).", "r²SCAN+rVV10 single point of a molecule in the DFT code, with a search for lower electronic states (33 atoms): 33 s on 16 vCPUs (AMD EPYC).", "search for the step's paths with the learned potential PET-MAD and D3(BJ) (243 atoms): 12,142 s on 32 vCPUs (AMD EPYC).", "first guesses at the step's saddles with the learned potential PET-MAD and D3(BJ), 2 runs (243 atoms): 1,457 to 1,460 s each on 16 vCPUs (AMD EPYC).", "searches for saddles and their ends with a learned potential, and not DFT, 6 runs (243 atoms): 59 to 477 s each on one shared H100.", "turning groups about their bonds, with no energies, 2 runs: 4 to 6 s each on 4 vCPUs (AMD EPYC).", "checks of the proposed structures with the learned potential PET-MAD and D3(BJ), 2 runs (243 atoms): 611 to 2,176 s each on 8 vCPUs (AMD EPYC).", "search for the step's paths with the learned potential PET-MAD and D3(BJ) (243 atoms): 13,699 s on 16 vCPUs (AMD EPYC).", "r²SCAN+rVV10 search for saddles and their ends in the DFT code, with the learned potential PET-MAD choosing the steps, 2 runs (243 atoms): 1,941 to 2,085 s each on 32 vCPUs (AMD EPYC, Intel Xeon).", "r²SCAN+rVV10 relaxation of a molecule in the DFT code, with the learned potential PET-MAD choosing the steps, 2 runs (2 to 16 atoms): 16 to 22 s each on 8 vCPUs (AMD EPYC).", "r²SCAN+rVV10 single point of a molecule in the DFT code, with a search for lower electronic states, 2 runs (2 to 16 atoms): 14 to 24 s each on 8 vCPUs (AMD EPYC).", "rev-vdW-DF2 single point of a molecule in the DFT code, with a search for lower electronic states (33 atoms): 20 s on 16 vCPUs (AMD EPYC).", "optB88-vdW single point of a molecule in the DFT code, with a search for lower electronic states (33 atoms): 21 s on 16 vCPUs (AMD EPYC).", "HSE06-D3(BJ) single point of a molecule in the DFT code, with a search for lower electronic states (33 atoms): 157 s on 16 vCPUs (Intel Xeon).", "ωB97M-V single point of a molecule in the DFT code, with a search for lower electronic states (33 atoms): 244 s on 16 vCPUs (Intel Xeon).", "rev-vdW-DF2 single point of a molecule in the DFT code, with a search for lower electronic states, 2 runs (2 to 16 atoms): 10 to 19 s each on 8 vCPUs (AMD EPYC).", "optB88-vdW single point of a molecule in the DFT code, with a search for lower electronic states, 2 runs (2 to 16 atoms): 9 to 19 s each on 8 vCPUs (AMD EPYC).", "HSE06-D3(BJ) single point of a molecule in the DFT code, with a search for lower electronic states, 2 runs (2 to 16 atoms): 13 to 23 s each on 8 vCPUs (AMD EPYC).", "ωB97M-V single point of a molecule in the DFT code, with a search for lower electronic states, 2 runs (2 to 16 atoms): 35 to 59 s each on 8 vCPUs (AMD EPYC).", "rev-vdW-DF2 single point, with a search for lower electronic states, 3 runs (210 to 243 atoms): 101 to 275 s each on 16 vCPUs (AMD EPYC, Intel Xeon).", "optB88-vdW single point, with a search for lower electronic states, 3 runs (210 to 243 atoms): 79 to 208 s each on 16 vCPUs (AMD EPYC, Intel Xeon).", "HSE06-D3(BJ) single point, with a search for lower electronic states, 3 runs (210 to 243 atoms): 444 to 914 s each on 16 vCPUs (AMD EPYC).", "a run of the DFT code that needed more memory, 5 runs (210 to 243 atoms): 631 to 3,322 s each on 16 vCPUs (AMD EPYC, Intel Xeon).", "ωB97M-V single point, with a search for lower electronic states (210 atoms): 55 s on one H200.", "rev-vdW-DF2 single points on 4 structures in the DFT code, with a search for lower electronic states, 2 runs (243 atoms): 408 to 1,213 s each on 16 vCPUs (AMD EPYC, Intel Xeon).", "optB88-vdW single points on 4 structures in the DFT code, with a search for lower electronic states, 2 runs (243 atoms): 355 to 356 s each on 16 vCPUs (AMD EPYC).", "HSE06-D3(BJ) single points on 4 structures in the DFT code, with a search for lower electronic states, 2 runs (243 atoms): 6,280 to 7,767 s each on 16 vCPUs (Intel Xeon).", "ωB97M-V single points on 4 structures in the DFT code, with a search for lower electronic states, 2 runs (243 atoms): 4,442 to 5,920 s each on 32 vCPUs (AMD EPYC, Intel Xeon).", "ωB97M-V single point, with a search for lower electronic states, 2 runs (241 to 243 atoms): 1,370 to 1,950 s each on 32 vCPUs (AMD EPYC, Intel Xeon).", "r²SCAN+rVV10 force constants by finite differences in the DFT code, 17 runs (33 to 243 atoms): 161 to 6,847 s each on 16 vCPUs (AMD EPYC, Intel Xeon).", "r²SCAN+rVV10 force constants by finite differences in the DFT code (16 atoms): 546 s on 8 vCPUs (Intel Xeon)."]}